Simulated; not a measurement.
{"formula": "Ta0.25W0.75", "space_group": "Im-3m", "property": "random alloy", "of": {"alloy": "Ta1-xWx", "x": 0.75}, "method": {"name": "r²SCAN on a special quasirandom cell of 60 atoms, at 0 K and without the entropy of mixing", "program": "The DFT code, and icet 4.0 for the arrangement", "known_error": "In our tests on six alloys of two metals, the mixing energy missed the measured or fitted one by 17 meV per atom on average, and by 48 in Cu–Au."}, "notes": ["Neither end member was found to have moments, and the cell was calculated without spin.", "The distances are means over each shared site's 8 nearest atoms.", "The formation energy is relative to bcc Ta and bcc W."], "values": {"mixing_energy_meV_per_atom": -78.9, "interaction_parameter_eV_per_shared_site": -0.421, "formation_energy_eV_per_atom": -0.079, "density_g_per_cm3": 18.62, "volume_Å3_per_atom": 16.33, "volume_above_vegards_law_percent": -0.6, "mean_nearest_neighbour_distances_Å": {"Ta–Ta": 2.8, "Ta–W": 2.78, "W–W": 2.76}}, "structure": {"cell": {"a": 3.197}, "sites": [[{"Ta": 0.25, "W": 0.75}, "2a", 0, 0, 0]], "relaxed_in": "r²SCAN", "starting_structure": "one between the relaxed Ta and W, both begun in the structure of Ta, which is a measured one from the Crystallography Open Database"}, "ground_state": {"method": "r²SCAN", "program": "dft", "energy_above_hull_meV_per_atom": 18}, "notes_on_the_results": {"notes": ["Among measured and predicted phases the hull is of TaW5 (Cmmm) and TaW2 (I4/mmm), and lies 97 meV per atom below the end members in this structure, from which the mixing energy is taken.", "The mixing energy takes the end members on the cell's own k-points, and would be −77.4 meV per atom with them on their usual meshes. In our tests on small cells of metals, the k-points left errors of up to 4 meV per atom in the mixing energy.", "The structure is the supercell's average, in Ta's symmetry, and the atoms lie up to 0.06 Å from its sites. A learned potential took the relaxation's first steps, and DFT finished it.", "Another structure of this formula, one from OQMD in space group Immm, lies 12 meV per atom below the crystal. That structure has a formation energy of −0.092 eV per atom and 16.3 Å³ per atom, and is listed with 4 atoms in its primitive cell. On its own mesh of k-points, that structure's gap is zero in r²SCAN."]}, "run_times": {"this_property": ["r²SCAN single point, 12 runs: from 1 s (1 atom, 15×15×15 k-mesh, light settings) to 13 s (1 atom, 6,000 k-points) on 4 vCPUs (Intel Xeon), summing to 52 s.", "r²SCAN single point (60 atoms, 100 k-points): 10 min on 16 vCPUs (AMD EPYC).", "r²SCAN relaxation, 4 runs (1 atom, 4 steps): from 4 s (18×18×18 k-mesh) to 7 s (23×23×23 k-mesh) on 4 vCPUs (Intel Xeon), summing to 22 s.", "r²SCAN relaxation (60 atoms, 48 k-points, 5 steps): 24 min on 16 vCPUs (AMD EPYC).", "r²SCAN single point with band energies, 2 runs (1 atom, 14×14×14 k-mesh): 2 s (bands at 376 k-points) and 5 s (bands at 413 k-points) on 4 vCPUs (Intel Xeon).", "r²SCAN single point with density of states (1 atom, 20×20×20 k-mesh): 2 s on 4 vCPUs (Intel Xeon).", "r²SCAN+SOC single point with density of states (1 atom, 20×20×20 k-mesh): 8 s on 4 vCPUs (Intel Xeon).", "The learned potential PET-MAD, first guess at the structure, which DFT may not use (1 atom): 16 s on 4 vCPUs (AMD EPYC).", "The learned potential PET-MAD, relaxations of the shaken end members, with the choice of their supercell (60 atoms): 32 s on 4 vCPUs (AMD EPYC).", "icet and the learned potential PET-MAD, search for a special quasirandom structure, and its relaxation to start DFT from (60 atoms): 26 s on 4 vCPUs (AMD EPYC).", "Together these used 9.4 vCPU-hours.", "Of these, the runs added for a random alloy's supercell used 9.4 vCPU-hours.", "Its runs, timed or not, include those on its pure end members."]}}